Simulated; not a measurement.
{"title": "Diffusion of Re through Ru₂Al₃, by Ru vacancies", "series": ["Guests in Ru₂Al₃, on the Ru site", "Re in intermetallic compounds, on a host atom's site"], "method": "Plane-wave PAW DFT in our DFT code, in a neutral periodic cell of the ideal crystal, of fixed size, at 0 K, with no zero-point energy or spin–orbit coupling. The learned potential PET-MAD-S 1.6 proposed starting structures, and gives none of the values. r²SCAN relaxed them with quicker settings: a 2×2×2 k-mesh, a smearing of 0.2 eV, coarser grids, larger cores for a host's late metals, and plane waves that fade out around 390 eV. r²SCAN's energies are single points at those structures, on a 5×5×5 mesh (interpolated from a coarser one) with that cutoff at 450 eV and a search for lower electronic and magnetic states, and are extrapolated from a smearing of 0.1 eV to none. PBEsol, RPBE and optB86b-vdW gave single points on the coarse mesh, with spin only where r²SCAN has moments and with those structures stretched to each one's own lattice, and take r²SCAN's correction for the mesh.", "search": "The potential found 16 forms and tried 85 paths between them. r²SCAN then made 16 relaxations, screened the saddles that could matter by single points, and made 12 climbing-image elastic bands, from bent starts. No saddle's vibrations were calculated. The search allows one vacancy, within 5.5 Å of the guest, and at most one host atom on a wrong site, so it leaves out clusters of vacancies. This is diffusion through the perfect lattice, while in a real film grain boundaries are often much faster.", "definitions": "The migration barrier is the highest saddle of the lowest path found on which the guest can travel without end, over the defect's lowest form. The pair has to travel as a whole, so the vacancy must also get round the guest, or leave it and come back. A binding energy is positive where the two attract. The activation energies are the highest saddle over the lone guest on its site, with and without the cost of making the vacancy, and hold at low temperature while few guests are paired. But where a vacancy costs less than the binding energy, most guests on these sites are paired in equilibrium, so the one with equilibrium vacancies counts from the pair, and equals the migration barrier. Clusters aren't allowed for. A guest that prefers another sort of site has to pay that difference too. A removed host atom goes to a reservoir at either of two limits. Each is where the host meets that pure element (hexagonal close-packed Ru; face-centred cubic Al) or, if that comes first, where the other element's vacancies cost nothing. Each method has its own limits, which are named as in r²SCAN. These are outer bounds, which ignore antisites, the host's other compounds and any that the guest would form. A relaxation volume is by how much the defect would swell the crystal at a fixed shape (which the bulk modulus also assumes), and directions are on the conventional cell's three axes.", "known_errors": "Against measurements, the main method's activation energies with equilibrium vacancies, taken at a pure element's chemical potential or midway between the two and not at these records' narrower limits, were 51% off on average (2.25 eV, and at worst 101% too high, for Mo in MoSi₂) for 10 cases in TiC, ZrC, NbC, NiAl, MoSi₂, TiSi₂, CoSi₂ and TiN, and 9 were too high. That misses our mark for the values. The other functionals erred alike. The cell's size and the search's limits explain a part. The rest, which wasn't tested, is probably that real samples are off stoichiometry, and diffuse by clusters of defects or along boundaries. So diffusion in a real film may be many decades faster. The barrier wasn't checked apart from the other terms. In tests, a final mesh 1.6 times as dense moved 9 barriers by 0.01 eV on average (0.4% of their size, and 0.03 eV at most), and 21 vacancies' formation energies by 0.03 eV on average (1.4% of their size, and 0.13 eV at most). Cells of twice the size moved 14 barriers by 0.09 eV on average (3.0% of their size, and 0.39 eV at most), and 12 vacancies' formation energies by 0.07 eV on average (2.3% of their size, and 0.29 eV at most). VASP in our DFT code's place moved 7 barriers by 0.01 eV on average (0.3% of their size, and 0.02 eV at most), and 4 vacancies' formation energies by 0.01 eV on average (0.3% of their size, and 0.02 eV at most). The search can miss a lower path or form. Of 53 routes that a test searched again, twice as hard and with other potentials, 4 ended with a saddle or a resting form over 0.1 eV lower, and 2 with one that much higher, by up to 23% of the barrier. Binding energies are less sure in proportion. The denser mesh moved 7 of them by 0.03 eV on average (9% of their size, and 0.06 eV at most), and the larger cells moved 10 by 0.04 eV (10%, and 0.14 eV at most).", "host": {"name": "Ru₂Al₃", "structure": "Os₂Al₃ type", "space_group": "I4/mmm (139)", "r²SCAN lattice constants, Å": [3.077, 3.077, 14.287], "r²SCAN bulk modulus, GPa": 194, "supercell": "125 sites, at least 13.01 Å from their images", "formation energy, eV per atom": {"r²SCAN": -0.77, "PBEsol": -0.67, "RPBE": -0.67, "optB86b-vdW": -0.67}, "r²SCAN mean Bader charges, e": {"Ru": -2.96, "Al": 1.98}, "r²SCAN chemical potentials, in eV from the pure elements'": {"Ru-rich": {"Ru": 0.0, "Al": -1.28}, "Al-rich": {"Ru": -1.91, "Al": 0.0}}}, "values": {"migration barrier, eV": {"r²SCAN": 3.13, "PBEsol": 3.03, "RPBE": 2.85, "optB86b-vdW": 2.96}, "vacancy's formation energy, eV": {"against pure Ru": {"r²SCAN": 2.63, "PBEsol": 2.42, "RPBE": 2.33, "optB86b-vdW": 2.38}, "Ru-rich": {"r²SCAN": 2.63, "PBEsol": 2.42, "RPBE": 2.33, "optB86b-vdW": 2.38}, "Al-rich": {"r²SCAN": 0.71, "PBEsol": 0.74, "RPBE": 0.64, "optB86b-vdW": 0.71}}, "activation energy with equilibrium vacancies, eV": {"Ru-rich": {"r²SCAN": 5.48, "PBEsol": 5.18, "RPBE": 4.9, "optB86b-vdW": 5.02}, "Al-rich": {"r²SCAN": 3.56, "PBEsol": 3.5, "RPBE": 3.21, "optB86b-vdW": 3.35}}, "binding energy of the lowest pair, eV": {"r²SCAN": 0.28, "PBEsol": 0.27, "RPBE": 0.28, "optB86b-vdW": 0.32}, "activation energy at a fixed concentration of vacancies, eV": {"r²SCAN": 2.85, "PBEsol": 2.76, "RPBE": 2.57, "optB86b-vdW": 2.64}, "r²SCAN binding energy of a pair 5.3 Å apart, partly with the quicker settings, eV": 0.12, "the path's highest hop that moves the guest": {"in which": "the guest moves 3.13 Å", "its top over the lowest pair, eV": {"r²SCAN": 3.13, "PBEsol": 3.1, "RPBE": 2.92, "optB86b-vdW": 3.0}}, "directions": "That barrier is for travel within the (0 0 1) plane or any equivalent. A vacancy that goes further than 5.5 Å from the guest wasn't tried, and might open more directions at that barrier.", "migration barrier in all three dimensions (an upper bound), eV": {"r²SCAN": 6.62, "PBEsol": 6.57, "RPBE": 6.1, "optB86b-vdW": 6.32}, "agreement": "r²SCAN, PBEsol, RPBE and optB86b-vdW put the migration barrier from 2.85 to 3.13 eV, a spread of 9% of r²SCAN's value."}, "rates": {"about": "Each is log₁₀ of a rate in s⁻¹, as ν exp(−E/kT) with that functional's energy. ν is 2.8 THz, the frequency in a sine-shaped well of the limiting hop's r²SCAN height, length and mass. That leaves out the entropy and the number of equivalent hops, which can add two or more decades, and an error of 0.1 eV is 0.75 decades at 400 °C.", "one pair's passages over the highest saddle": {"100 °C": {"r²SCAN": -29.8, "PBEsol": -28.5, "RPBE": -26.1, "optB86b-vdW": -27.6}, "400 °C": {"r²SCAN": -11.0, "PBEsol": -10.3, "RPBE": -8.9, "optB86b-vdW": -9.7}, "800 °C": {"r²SCAN": -2.3, "PBEsol": -1.8, "RPBE": -1.0, "optB86b-vdW": -1.5}}}, "the lowest form, in r²SCAN": {"form": "The guest is on a site of Ru, 0.1 Å from its centre. Empty site: Ru (2.9 Å from the guest).", "guest's nearest atoms' distances, Å": {"Al": [2.58, 2.58, 2.58, 2.58, 2.65, 2.65, 2.65, 2.65, 2.9], "Ru": [3.1, 3.1, 3.1, 3.1]}, "guest's Bader charge, e": -3.43, "guest's Bader volume, Å³": 30.9, "guest's moment, μB": 0.0, "relaxation volume, Å³": 0.5, "atoms around the guest (x y z from it, Å)": "Al 1.55 1.55 1.36; Al -1.55 1.55 1.36; Al 1.55 -1.55 1.36; Al -1.55 -1.55 1.36; Al -1.61 1.61 -1.36; Al 1.61 1.61 -1.36; Al 1.61 -1.61 -1.36; Al -1.61 -1.61 -1.36; Al 0.00 0.00 2.90; Ru 0.00 -3.10 0.10; Ru 3.10 0.00 0.10; Ru 0.00 3.10 0.10; Ru -3.10 0.00 0.10"}, "the highest saddle, in r²SCAN": {"on a hop in which": "the guest moves 3.13 Å", "guest's nearest atoms' distances, Å": {"Al": [2.38, 2.38, 2.49, 2.49]}, "guest's Bader charge, e": -2.32, "guest's Bader volume, Å³": 29.7, "guest's moment, μB": 0.0, "relaxation volume, Å³": 3.7, "atoms around the guest (x y z from it, Å)": "Al 0.00 1.87 1.48; Al 0.00 -1.87 1.48; Al 0.00 1.77 -1.75; Al 0.00 -1.78 -1.74; Al 1.40 0.00 2.85; Al -1.40 0.00 2.85; Ru 1.49 0.00 -3.04; Ru -1.49 0.00 -3.04; Ru 1.50 3.07 -0.07; Ru -1.50 3.07 -0.07; Ru 1.50 -3.07 -0.07; Ru -1.50 -3.07 -0.07; Al 2.94 -1.44 1.11; Al 2.94 1.44 1.11; Al -2.94 -1.44 1.11; Al -2.94 1.44 1.11"}, "path": {"about": "Energies here are r²SCAN's with the quicker settings, over form A, which is the lowest with the final ones. These hops can be repeated without end, and each round advances the guest by 2.18 Å along [1 1 0] on average.", "forms": {"A": {"energy, eV": 0.0, "form": "The guest is on a site of Ru, 0.1 Å from its centre. Empty site: Ru (2.9 Å from the guest)."}, "B": {"energy, eV": -0.08, "form": "The guest is on a site of Ru, 0.28 Å from its centre. Empty site: Ru (4.1 Å from the guest)."}, "C": {"energy, eV": 0.02, "form": "The guest is on a site of Ru, 0.27 Å from its centre. Empty site: Ru (3.1 Å from the guest)."}}, "hops": [{"from": "B", "to": "A", "in which": "an atom of Ru moves 3.09 Å", "top, eV": 2.92}, {"from": "A", "to": "B", "in which": "an atom of Ru moves 3.09 Å", "top, eV": 2.92}, {"from": "B", "to": "C", "in which": "an atom of Ru moves 3.04 Å", "top, eV": 1.94}, {"from": "C", "to": "C", "in which": "the guest moves 3.13 Å", "top, eV": 3.0}, {"from": "C", "to": "B", "in which": "an atom of Ru moves 3.04 Å", "top, eV": 1.94}]}, "run_times": ["r²SCAN relaxation of the perfect supercell, in our DFT code (125 atoms): 48 s on 16 vCPUs (AMD EPYC).", "r²SCAN single points at the full cutoff, on the fine mesh with a search for lower electronic states, and on the coarse mesh, in our DFT code, 10 runs (124 to 125 atoms): 29 to 46 s each on one H100.", "single points in PBEsol, RPBE, optB86b-vdW, in our DFT code, 4 runs (124 to 125 atoms): 10 to 43 s each on one H100.", "relaxations of a reference crystal or molecule in each functional, in our DFT code, 8 runs (1 to 5 atoms): 5 to 53 s each on 8 vCPUs (AMD EPYC).", "a search for forms and paths with the learned potential PET-MAD-S 1.6, which only proposes structures (124 atoms): 1,386 s on 8 vCPUs (Intel Xeon).", "a stretch of the search for the lowest path, which is many r²SCAN relaxations and elastic bands, in our DFT code (124 atoms): 205 s on one H100.", "a search for single sites' forms with the learned potential PET-MAD-S 1.6, which only proposes structures, 2 runs (124 to 125 atoms): 137 to 248 s each on 4 vCPUs (AMD EPYC, Intel Xeon).", "r²SCAN relaxations of one site, in our DFT code, 2 runs (124 to 125 atoms): 99 to 318 s each on 8 vCPUs (AMD EPYC, AMD EPYC 9755)."]}